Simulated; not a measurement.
{"formula": "Ta4GaSiC2", "space_group": "P-6m2", "property": "orbital make-up of the electronic states", "method": {"name": "r²SCAN, with Löwdin's projections of the states", "program": "our DFT code", "known_error": "In our tests on 61 crystals, our DFT code and VASP agreed within 0.05 eV on a centre and 1 point on a share nine times in ten, but another choice of orbitals often changes a share by 10 to 60% of itself, and typically moves a centre by 0.1 eV, or by 0.3 for an early metal's d and 0.7 for a metal's p."}, "notes": ["Our DFT code projects the states on free atoms' orbitals, made orthogonal by Löwdin's method, and our own script averages over energy, so counts and shares are approximate.", "A shell's centre is the mean energy of the middle 80% of its filled states, over all its element's atoms, and its marks are the means around their 10% and 90% points. Its count includes its share of the bonds, so a formally empty shell has one too.", "Energies are from the Fermi level, and states are counted down to −17 eV. A shell may have gaps between its marks, so its centre is a mean and needn't be a level. Weight in a distant band can pull a mark far out, and the centre too.", "Densities of states are of both spins, and are converged to about 5%, except beside narrow peaks and in dips. Those at the Fermi level are averaged over about 0.1 eV, so beside a steep edge they take in its tail.", "The rest of the states lies in shells that aren't named, such as most elements' outer s, or in no orbital, as between the atoms. Most metals' empty p shells aren't projected on, so their neighbours' counts and shares take in part of that weight.", "These states are calculated without spin–orbit coupling, which would split Ta 5d."], "structure": {"cell": {"a": 3.167, "c": 12.848}, "sites": [["Ta", "2g", 0, 0, 0.3524], ["Ta", "2h", "1/3", "2/3", 0.1646], ["Ga", "1a", 0, 0, 0], ["Si", "1d", "1/3", "2/3", 0.5], ["C", "2i", "2/3", "1/3", 0.2573]], "relaxed_in": "r²SCAN", "starting_structure": "a calculated one from the Open Quantum Materials Database"}, "values": {"filled_shells": {"Ta 5d": {"electrons_per_atom": 4.0, "centre_eV": -3.69, "lower_mark_eV": null, "upper_mark_eV": -0.7}, "Ga 4s": {"electrons_per_atom": 1.1, "centre_eV": -6.83, "lower_mark_eV": -9.3, "upper_mark_eV": -3.9}, "Ga 4p": {"electrons_per_atom": 2.2, "centre_eV": -3.36, "lower_mark_eV": -7.8, "upper_mark_eV": -1.5}, "Si 3p": {"electrons_per_atom": 2.9, "centre_eV": -3.69, "lower_mark_eV": -7.5, "upper_mark_eV": -0.9}, "C 2p": {"electrons_per_atom": 3.2, "centre_eV": -5.22, "lower_mark_eV": -7.0, "upper_mark_eV": -3.5}}, "states_at_the_fermi_level_per_eV_per_atom": 0.32, "mean_states_per_eV_per_atom_in_ranges_from_the_fermi_level": {"−1.5 to 0 eV": 0.34, "−0.3 to 0 eV": 0.44, "0 to 0.3 eV": 0.24, "0 to 1.5 eV": 0.39}, "shares_at_the_fermi_level_percent": {"Ta 5d": 74, "Si 3p": 11, "C 2p": 5, "Ga 4p": 4, "Ga 4s": 1, "the rest": 4}, "states_at_the_fermi_level_per_eV_per_atom_of_its_element": {"Ta 5d": 0.48, "Ga 4s": 0.022, "Ga 4p": 0.11, "Si 3p": 0.29, "C 2p": 0.069}}, "ground_state": {"method": "r²SCAN", "program": "our DFT code", "energy_above_hull_meV_per_atom": 57, "magnetic_order": "none"}, "notes_on_the_results": {"notes": ["Part of Ta 5d lies far down, among the s bands, which pull its lower mark down to −8.8 eV, so that isn't given as a value.", "Within 1.5 eV of the Fermi level the density of states, per eV and atom and averaged over about 0.1 eV, is highest (0.54) at the upper end of that range. Within 1.5 eV of the Fermi level it is lowest (0.21) at −0.80 eV."]}, "run_times": {"this_property": ["Our DFT code, r²SCAN single point with density of states (8 atoms, 507 k-points, 2,880-point k-mesh for the density of states): 59 s on 4 vCPUs (AMD EPYC)."]}}